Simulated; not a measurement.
{"formula": "NaTiBr4", "space_group": "P2/m", "property": "band gap", "method": {"name": "HSE06, without phonons or spin–orbit coupling", "program": "dft", "known_error": "In our tests on 44 magnetic insulators of 3d metals, HSE06 missed the measured gap, mostly an edge of absorption, by 0.7 eV on average, and was usually too wide."}, "notes": ["The least direct gap is taken within one spin.", "HSE06's band edges were sought on its k-mesh, at points where the ground state's bands lie at or near their edges, and where its own levels pointed to a narrower gap. So a place that symmetry doesn't fix is usually taken from those bands, and is only rough.", "Excitations within a partly filled d shell can absorb light far below this gap.", "Coordinates of k are in the reciprocal axes of the conventional cell.", "The remaining notes are on the crystal's structure and ground state.", "r²SCAN+U+rVV10 can choose the wrong magnetic order, or give one to a crystal that really has none.", "A U can give moments to a compound with one d electron that really has none, as it does the metal SrVO₃, and VO₂, whose ions really pair."], "caution": "The crystal's structure or ground state is in some doubt; see the notes after the results.", "values": {"band_gap_eV": 2.81, "gap_type": "indirect", "valence_top_at": "near k = (0.46, 0.27, −0.51)", "conduction_bottom_at": "zone-boundary point k = (0, 0.5, 0.5)", "least_direct_gap_eV": 2.86, "least_direct_gap_at": "near k = (0.5, 0.31, −0.49)", "sizes_of_the_largest_moments_within_atomic_spheres_μB": {"Ti": 0.88}}, "structure": {"cell": {"a": 6.166, "b": 3.91, "c": 7.045, "beta": 91.65}, "sites": [["Na", "1a", 0, 0, 0], ["Ti", "1f", 0, 0.5, 0.5], ["Br", "2m", 0.2383, 0, 0.3586], ["Br", "2n", 0.2464, 0.5, 0.7949]], "relaxed_in": "r²SCAN+U+rVV10 (U = 1.4 eV on Ti)", "starting_structure": "a calculated one from the Alexandria database"}, "ground_state": {"method": "r²SCAN+U+rVV10", "program": "dft", "energy_above_hull_meV_per_atom": 15, "band_gap_eV": 1.95, "magnetic_order": "ferromagnetic", "kind_of_order_is_decided_in_this_method": false}, "notes_on_the_results": {"notes": ["Both edges belong to the majority spin.", "The remaining notes are on the crystal's structure and ground state.", "The magnetic order is undecided, since the lowest states are too close to rank with confidence."]}, "run_times": {"this_property": ["HSE06 single point with band energies (6 atoms, 48 k-points, bands at 7 k-points, spin-polarised): 23 s on 16 vCPUs (Intel Xeon)."]}}